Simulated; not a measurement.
{"formula": "Cs2TlFeO4", "space_group": "I-4", "property": "magnetic ground state among collinear orders", "method": {"name": "r²SCAN+U (U = 2.5 eV on Fe)", "program": "dft", "known_error": "On oxides and halides with a U in our tests, it told rightly whether a magnet has a net moment or is an antiferromagnet in 158 of 184, missed measured ordered moments by 0.3 μB on average, and gave an order to 10 of 11 that really have none. Its competing phases and elements may have used any of our builds. Put on one zero, their energies agreed within 0.13 meV per atom in nine of ten, but about one magnetic run in fifty ended in another state."}, "notes": ["The moments are spins alone, and a site's is that within a sphere whose radius is about 0.4 of its atom's shortest bond.", "The values with spin–orbit coupling rest on a further run, with no atom moved and the spins started along c. All the others leave it out.", "In our tests on oxides, the gap in r²SCAN with a U missed measured ones by 0.5 eV on average, and was about as often too wide as too narrow."], "caution": "Some of these results are doubtful; see the notes after them.", "structure": {"cell": {"a": 6.295, "c": 8.206}, "sites": [["Cs", "2a", 0, 0, 0], ["Cs", "2c", 0, 0.5, 0.25], ["Tl", "2b", 0, 0, 0.5], ["Fe", "2d", 0, 0.5, 0.75], ["O", "8g", 0.117, 0.2736, 0.6299]], "relaxed_in": "r²SCAN+U (U = 2.5 eV on Fe)", "starting_structure": "a calculated one from the Alexandria database"}, "values": {"magnetic_order": "antiferromagnetic", "kind_of_order_is_decided_in_this_method": true, "net_moment_μB_per_formula_unit": 0.0, "site_moments_μB": {"Fe": [3.73, -3.73], "O": [0.12, -0.12]}, "with_spin_orbit": {"sizes_of_spin_moments_μB": {"Fe": 3.73}}, "without_it_on_the_same_k_points": {"sizes_of_spin_moments_μB": {"Fe": 3.73}}, "list_of_orders": [{"order": "the ground state's order (spins opposed in all of the Fe–Fe pairs at 6.05 Å and none at 6.29 Å)", "energy_meV_per_magnetic_atom": -23}, {"order": "spins opposed in half of the Fe–Fe pairs at 6.05 Å and all at 6.29 Å", "energy_meV_per_magnetic_atom": -18.1}, {"order": "spins opposed in half of the Fe–Fe pairs at 6.05 Å and half at 6.29 Å", "energy_meV_per_magnetic_atom": -15.0}, {"order": "parallel spins", "energy_meV_per_magnetic_atom": 0}]}, "ground_state": {"method": "r²SCAN+U", "program": "dft", "energy_above_hull_meV_per_atom": 35}, "notes_on_the_results": {"notes": ["By their coarse meshes of k-points, the list's energies can be several meV off.", "Spins are opposed in all of the Fe–Fe pairs at 6.05 Å and in none at 6.29 Å. The spins form alternating (001) layers, 4.1 Å apart. With its spins parallel, the net moment is 5.00 μB per formula unit, which counts the spin outside the spheres too.", "This is the lowest state found from five collinear starts. The list's distances and energies, per Fe, are from rougher runs with fewer k-points, on the structure relaxed from parallel spins. With the two compared states relaxed and with the full k-points, this state lies 24 meV per Fe below parallel spins. The list leaves out the state without moments, which lies at +3486."]}}